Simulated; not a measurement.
{"formula": "Zn2SnSiAs4", "space_group": "I-4", "property": "point defect", "of": {"defect": "Ce on Zn's site", "site": ["Zn", "2c", 0, 0.5, 0.25]}, "method": {"name": "HSE06 supercell at one k-point, with the atoms held where r²SCAN left them after a search in PBEsol, and corrected for its size", "program": "VASP 6.6.1, with our DFT code for the band gap and the permittivities, and pydefect 0.10.1 for the correction", "known_error": "Levels of a 4f shell weren't checked against measurement, but in r²SCAN Eu's lay 1.1 and 2.9 eV nearer the valence band, in two crystals, than an empirical model of spectra puts them."}, "notes": ["Only the nearest neighbours are listed, so longer bonds may be left out."], "caution": "Some of these results are doubtful; see the notes after them.", "values": {"host_band_gap_eV": 1.36, "stable_charges": [1, 0], "further_charges_may_be_stable": true, "transition_levels": [{"charges": "+1/0", "above_valence_band_eV": null, "below_conduction_band_eV": null}]}, "structure": {"cell": {"a": 5.733, "c": 11.356}, "sites": [["Zn", "2a", 0, 0, 0], ["Zn", "2c", 0, 0.5, 0.25], ["Sn", "2b", 0, 0, 0.5], ["Si", "2d", 0, 0.5, 0.75], ["As", "8g", 0.2297, 0.2454, 0.8672]], "relaxed_in": "r²SCAN", "starting_structure": "a calculated one from the Open Quantum Materials Database"}, "ground_state": {"method": "r²SCAN", "program": "our DFT code", "energy_above_hull_meV_per_atom": 7, "magnetic_order": "none"}, "notes_on_the_results": {"notes": ["Charges from +2 to −4 were calculated, in a supercell of 48 atoms whose images lie 10.7 Å apart. There, at one mean-value k-point, away from Γ, VASP relaxed 31 defect structures with PBEsol, and then, with r²SCAN, the best at each charge that the defect held. A relaxation stops, often at its first step in the second functional, once it is predicted to gain under 4 meV more in the first or 8 meV in the second, and that gain is counted. One that runs out of steps may have up to 50 meV left. The size correction (after Kumagai and Oba) uses a static permittivity of 14.0 to 14.2 by axis. Of two sites it is on the one that is lowest at a charge of +2, by 0.28 eV in PBEsol. Its other charges were started only there, and on another site its levels may differ.", "VASP then ran HSE06 on five of the defect's structures and on the perfect cell, with the atoms held. Those are the states that were stable in r²SCAN or might become so, with any other spin that lay lowest in PBEsol but that neither of the two could hold, and the hybrid hasn't tested any other charge. The valence-band top is the perfect cell's highest level, moved by r²SCAN's step from its k-point to the true top, and the gap of 1.4 eV is HSE06's by our DFT code. These values leave out spin–orbit coupling, which narrows the ground state's gap by 0.10 eV.", "As the Fermi level rises through the gap, the defect's charge goes from +1 to 0. (+1/0) isn't settled: at a charge of 0, a further electron may well be held like the one before it, but this method can't show by how much. It isn't known whether the defect can turn negative.", "Counting from the valence-band top, the study from r²SCAN's energies, in the same gap, has (+1/−1) at 1.22 eV.", "At a charge of +1, with one unpaired electron and 98% of the atoms' spin on one Ce, it has 4 As at 2.79 to 3.22 Å, 1 Zn at 3.31 Å and 1 Sn at 3.37 Å, where Zn had 4 As at 2.48 Å, and lies 1.0 Å off the site.", "At a charge of −4 at least one starting structure didn't settle, or rearranged the whole cell, and is left out. Where Ce has a partly filled d or f shell, its levels are less sure, since its structures and spins come from semilocal functionals, and a hybrid too can misplace such a shell. Spin–orbit coupling is left out, though it is strong in the f shell of Ce.", "These further numbers aren't settled. By HSE06's own states, at +2, +1, 0, −1 and −2, (+1/0) lies 0.20 eV inside the conduction band.", "The remaining notes are on the crystal's structure and ground state.", "At its size, the gap in r²SCAN is typically 20 to 40% too narrow, by our tests, and can be under half the real one."]}, "run_times": {"this_property": ["Our DFT code, r²SCAN single point (8 atoms, 4×4×4 k-mesh): 9 s on 4 vCPUs (AMD EPYC).", "Our DFT code, HSE06 single point with band energies (8 atoms, 75 k-points, bands at 3 k-points): 60 s on 16 vCPUs (AMD EPYC).", "Our DFT code, r²SCAN single point with band energies (8 atoms, 5×5×5 k-mesh, bands at 4 k-points): 12 s on 4 vCPUs (AMD EPYC).", "Our DFT code, r²SCAN DFPT Γ-point phonons, permittivity and Born charges with their ground state (8 atoms, 128 k-points, further k-points of its own for the field's response): 63 s on 16 vCPUs (AMD EPYC).", "pydefect, finite-size charge corrections, 37 runs: 2 to 3 s each on 4 vCPUs, summing to 84 s.", "Its runs, timed or not, include those on the perfect crystal, and the semilocal search for the defect's structures."]}}